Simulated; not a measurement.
{"material": "amorphous Al₀.₅Ho₀.₅O₁.₂₉N₀.₁₄ on 4H-SiC", "family": "amorphous insulators on GaN and silicon carbide", "design": {"channel": "4H-SiC", "host": "Ho", "guest": "Al", "share": 0.5, "nitrogen": 0.1}, "what": "one cell of amorphous Al₀.₅Ho₀.₅O₁.₂₉N₀.₁₄", "formula": "Al22Ho22N6O57", "method": "Quenched from the melt with the learned potential PET-MAD, which also gave the vibrations, and relaxed with its cell in r²SCAN (our DFT code). The gap with vibrations is from one snapshot, so its difference from the gap at rest is noisy. A gap is at Γ. It passes over one filled level for every 20 anions, and up to as many empty ones that are spread over fewer than ten atoms. The optical permittivity is from r²SCAN in VASP.", "check_against_measurements": {"summary": "Barriers for holes were compared with 18 photoemission values from three groups, mostly of simple oxides on GaN. A change of insulator within one group's values was 0.63 eV off, against 1.03 eV for predicting no change, but among the metal oxides alone it was hardly better than predicting no change. Barriers for electrons failed the same check (1.6 eV off, no better than no change), and oxynitrides, the interface's own dipole and the other properties are unchecked.", "properties": {"barrier for holes": {"bar": "missed, with an error in a change of 0.63 eV, where 0.5 was allowed and predicting no change gives 1.03", "least_change_taken_as_resolved": "0.65 eV"}}, "failed": {"barrier for electrons": "an error in a change of 1.63 eV, against a bar of 0.50 and 1.60 for predicting no change"}}, "known_limit": "Against 12 measured cases on GaN and SiC, ten of this method's conduction edges were within about 0.8 eV, as often high as low. MgO's was about 3 eV too low, and that of an oxide of Al and Ti 1.5 eV too high. So a change in the barrier for electrons between insulators was no better than predicting none. Where our DFT code holds a lanthanide's 4f shell in the core, it uses pslibrary's PAW files with an added f projector. That projector was set by agreement with VASP, so a repeat in VASP isn't wholly independent.", "caveats": ["The learned potential treated Ho as Y. DFT has Ho with its 4f shell in the core, so the edges leave out any 4f levels.", "By our own rule, a cell is partly crystallised if its cations' strongest Bragg peak is over half a perfect crystal's. Glassy ones have 0.15 to 0.4 of it, and some lie between.", "The hybrid's gaps of these glasses can miss those of real films by about 2 eV either way. Silica's is 9.9 eV against a measured 8.9 (Afanas'ev and Stesmans, 2000), and MgO's barriers on GaN are 2.3 eV for holes and 0.1 for electrons, against a measured 1.2 and 2.8 (Supardan and colleagues, 2019)."], "quench_ps": 13.8, "partly_crystallised": false, "density_g_cm3": 6.085, "optical_permittivity_zz": 3.423, "gap_ev": {"r2scan": 3.325, "hse06": 4.195, "dielectric_dependent_pbe0": 5.278, "dielectric_dependent_pbe0_with_vibrations": 5.061}, "cations": {"Al": {"anions_around": 4.091, "median_bond_angstrom": 1.79}, "Ho": {"anions_around": 6.409, "median_bond_angstrom": 2.286}}, "largest_force_left_ev_angstrom": 0.039, "structure_from_learned_potential": {"lattice_angstrom": [[11.325, 0.0, 0.0], [0.0, 11.325, 0.0], [0.0, 0.0, 11.325]], "sites_fractional": [["O", 0.3143, 0.9922, 0.1011], ["Ho", 0.0673, 0.8065, 0.6732], ["Ho", 0.2955, 0.5601, 0.7057], ["O", 0.19, 0.6665, 0.5717], ["Al", 0.5109, 0.0385, 0.7068], ["Al", 0.8295, 0.2438, 0.547], ["Al", 0.2657, 0.4004, 0.4613], ["Al", 0.3511, 0.2633, 0.6952], ["Al", 0.3546, 0.8321, 0.8262], ["Al", 0.6657, 0.0012, 0.9277], ["O", 0.295, 0.5076, 0.3535], ["O", 0.3393, 0.261, 0.0554], ["O", 0.6893, 0.3257, 0.824], ["O", 0.5532, 0.0742, 0.0242], ["O", 0.2841, 0.1514, 0.6082], ["O", 0.985, 0.6881, 0.9091], ["O", 0.7747, 0.1603, 0.6698], ["Al", 0.8339, 0.2305, 0.2816], ["O", 0.7117, 0.8632, 0.557], ["O", 0.3797, 0.9335, 0.3846], ["O", 0.1469, 0.481, 0.7885], ["O", 0.5384, 0.4371, 0.336], ["O", 0.5032, 0.8997, 0.192], ["Al", 0.6314, 0.8056, 0.1606], ["O", 0.3624, 0.505, 0.1296], ["O", 0.9341, 0.2833, 0.8302], ["O", 0.8319, 0.6057, 0.4083], ["O", 0.3148, 0.746, 0.2607], ["O", 0.0667, 0.6528, 0.3144], ["N", 0.6593, 0.2986, 0.5264], ["O", 0.867, 0.154, 0.4161], ["O", 0.5768, 0.3075, 0.0983], ["Ho", 0.5714, 0.8812, 0.4194], ["Ho", 0.1988, 0.806, 0.4291], ["Ho", 0.7117, 0.4959, 0.504], ["Ho", 0.8855, 0.7148, 0.2653], ["O", 0.9773, 0.2792, 0.2453], ["N", 0.4999, 0.2015, 0.7363], ["O", 0.704, 0.8924, 0.0405], ["Ho", 0.0765, 0.2381, 0.4197], ["O", 0.7493, 0.1315, 0.1929], ["Al", 0.6432, 0.2461, 0.6803], ["Ho", 0.2197, 0.4156, 0.9536], ["O", 0.3924, 0.4702, 0.8649], ["O", 0.4342, 0.8311, 0.96], ["O", 0.0448, 0.0188, 0.061], ["O", 0.8715, 0.402, 0.5542], ["Ho", 0.4485, 0.6197, 0.994], ["Al", 0.8791, 0.6571, 0.7911], ["O", 0.0981, 0.2695, 0.0225], ["Ho", 0.3821, 0.3385, 0.2236], ["Al", 0.6007, 0.1667, 0.1542], ["Al", 0.3321, 0.9042, 0.2375], ["O", 0.9621, 0.6233, 0.669], ["O", 0.1806, 0.9411, 0.2834], ["Ho", 0.9551, 0.1036, 0.7563], ["Ho", 0.6801, 0.4784, 0.1402], ["O", 0.2377, 0.6233, 0.9833], ["Al", 0.1331, 0.7314, 0.9518], ["O", 0.1125, 0.4102, 0.5037], ["O", 0.7189, 0.8408, 0.2891], ["Ho", 0.8759, 0.9364, 0.4732], ["Ho", 0.4581, 0.6133, 0.3155], ["O", 0.5283, 0.1861, 0.2986], ["N", 0.9138, 0.9347, 0.6704], ["O", 0.7629, 0.7526, 0.7702], ["Ho", 0.1961, 0.6089, 0.1839], ["Al", 0.6913, 0.4838, 0.8298], ["O", 0.3399, 0.395, 0.6027], ["O", 0.7892, 0.1059, 0.9338], ["Al", 0.8089, 0.2657, 0.9154], ["O", 0.1368, 0.0551, 0.8029], ["N", 0.5758, 0.6546, 0.1587], ["O", 0.8404, 0.3435, 0.048], ["Al", 0.9899, 0.3401, 0.1005], ["Al", 0.0833, 0.914, 0.1695], ["Ho", 0.2047, 0.1233, 0.9806], ["Al", 0.9265, 0.5654, 0.0002], ["Al", 0.4538, 0.9523, 0.053], ["Al", 0.2386, 0.0286, 0.6909], ["O", 0.5367, 0.6976, 0.4807], ["O", 0.285, 0.2593, 0.8354], ["O", 0.1991, 0.8048, 0.8316], ["Ho", 0.5908, 0.7251, 0.6705], ["Al", 0.7625, 0.8987, 0.7053], ["O", 0.7402, 0.3493, 0.3001], ["O", 0.0443, 0.4883, 0.0705], ["Ho", 0.0079, 0.3939, 0.6961], ["O", 0.1938, 0.925, 0.5862], ["N", 0.6281, 0.9537, 0.7814], ["O", 0.835, 0.6041, 0.1156], ["O", 0.3717, 0.9729, 0.7601], ["Al", 0.6091, 0.3032, 0.3759], ["Ho", 0.8565, 0.001, 0.1028], ["O", 0.004, 0.8022, 0.4788], ["O", 0.5192, 0.0186, 0.5525], ["O", 0.9435, 0.9051, 0.2444], ["Ho", 0.3847, 0.1123, 0.4453], ["O", 0.6571, 0.5433, 0.6898], ["O", 0.9966, 0.2114, 0.599], ["Ho", 0.0122, 0.5834, 0.4846], ["Ho", 0.4798, 0.3048, 0.9217], ["O", 0.6081, 0.5076, 0.9547], ["O", 0.4207, 0.7094, 0.7573], ["O", 0.1072, 0.7786, 0.0969], ["O", 0.8401, 0.5253, 0.8674], ["N", 0.2677, 0.2603, 0.374]]}, "structure_after_r2scan": {"lattice_angstrom": [[11.414, -0.033, -0.166], [-0.033, 11.231, 0.091], [-0.166, 0.091, 11.111]], "sites_fractional": [["O", 0.3172, 0.9946, 0.0994], ["Ho", 0.0605, 0.8027, 0.6679], ["Ho", 0.2946, 0.5586, 0.7025], ["O", 0.1813, 0.6641, 0.5714], ["Al", 0.5092, 0.0369, 0.7051], ["Al", 0.831, 0.2416, 0.5518], ["Al", 0.2627, 0.4001, 0.4559], ["Al", 0.3486, 0.2608, 0.6922], ["Al", 0.3532, 0.8303, 0.8234], ["Al", 0.6642, 0.0012, 0.9292], ["O", 0.2936, 0.5131, 0.3528], ["O", 0.3458, 0.2626, 0.0528], ["O", 0.6894, 0.3264, 0.8275], ["O", 0.5534, 0.0752, 0.0236], ["O", 0.2779, 0.1509, 0.6009], ["O", 0.9874, 0.6867, 0.9055], ["O", 0.7771, 0.1614, 0.6787], ["Al", 0.836, 0.234, 0.2842], ["O", 0.7044, 0.8599, 0.558], ["O", 0.3773, 0.9398, 0.3838], ["O", 0.1495, 0.482, 0.7874], ["O", 0.54, 0.4386, 0.3368], ["O", 0.5099, 0.9012, 0.1983], ["Al", 0.6374, 0.8085, 0.1671], ["O", 0.3651, 0.5086, 0.1318], ["O", 0.9392, 0.2795, 0.8363], ["O", 0.8341, 0.5972, 0.4016], ["O", 0.3134, 0.748, 0.2608], ["O", 0.0699, 0.6543, 0.3166], ["N", 0.6635, 0.2987, 0.5283], ["O", 0.866, 0.1514, 0.4208], ["O", 0.5794, 0.3121, 0.0987], ["Ho", 0.5659, 0.8849, 0.4166], ["Ho", 0.1866, 0.8018, 0.4241], ["Ho", 0.7158, 0.4948, 0.5062], ["Ho", 0.8904, 0.7168, 0.2671], ["O", 0.9814, 0.2737, 0.2514], ["N", 0.4984, 0.2011, 0.7344], ["O", 0.7086, 0.8951, 0.0465], ["Ho", 0.0829, 0.2253, 0.4267], ["O", 0.7484, 0.134, 0.1969], ["Al", 0.6442, 0.2441, 0.6833], ["Ho", 0.2252, 0.4187, 0.9564], ["O", 0.3919, 0.472, 0.8668], ["O", 0.4323, 0.8317, 0.962], ["O", 0.0403, 0.0236, 0.0498], ["O", 0.8743, 0.4009, 0.5591], ["Ho", 0.4495, 0.6219, 0.9934], ["Al", 0.8771, 0.6555, 0.7882], ["O", 0.1088, 0.2731, 0.0309], ["Ho", 0.387, 0.3396, 0.2232], ["Al", 0.6014, 0.1689, 0.1544], ["Al", 0.3251, 0.9067, 0.2381], ["O", 0.9563, 0.6218, 0.6651], ["O", 0.1772, 0.9433, 0.2782], ["Ho", 0.9554, 0.0968, 0.764], ["Ho", 0.6827, 0.4854, 0.1429], ["O", 0.2398, 0.6243, 0.9835], ["Al", 0.1348, 0.7312, 0.9474], ["O", 0.1118, 0.4026, 0.5006], ["O", 0.7255, 0.8445, 0.3005], ["Ho", 0.8633, 0.9314, 0.4688], ["Ho", 0.4573, 0.6142, 0.3146], ["O", 0.529, 0.1875, 0.2989], ["N", 0.9092, 0.9302, 0.6715], ["O", 0.7585, 0.7486, 0.7733], ["Ho", 0.1978, 0.6089, 0.1854], ["Al", 0.6909, 0.4855, 0.8317], ["O", 0.3384, 0.3961, 0.601], ["O", 0.7869, 0.106, 0.9343], ["Al", 0.8122, 0.2654, 0.9161], ["O", 0.1391, 0.0549, 0.8009], ["N", 0.579, 0.6573, 0.1621], ["O", 0.8469, 0.3392, 0.0525], ["Al", 0.9969, 0.3384, 0.1043], ["Al", 0.0804, 0.916, 0.1601], ["Ho", 0.2074, 0.1274, 0.9785], ["Al", 0.9286, 0.5664, 0.0027], ["Al", 0.4552, 0.9525, 0.0562], ["Al", 0.2327, 0.0254, 0.6846], ["O", 0.5282, 0.7033, 0.4793], ["O", 0.2831, 0.2599, 0.8325], ["O", 0.1989, 0.8044, 0.8246], ["Ho", 0.5869, 0.724, 0.6699], ["Al", 0.7589, 0.8968, 0.7075], ["O", 0.743, 0.3526, 0.3021], ["O", 0.0474, 0.4897, 0.0751], ["Ho", 0.0135, 0.3846, 0.6989], ["O", 0.1801, 0.9252, 0.5776], ["N", 0.6254, 0.9498, 0.782], ["O", 0.8381, 0.6059, 0.1163], ["O", 0.3695, 0.9694, 0.7496], ["Al", 0.613, 0.3045, 0.3752], ["Ho", 0.8563, 0.0104, 0.1047], ["O", 0.993, 0.799, 0.4722], ["O", 0.5223, 0.0222, 0.549], ["O", 0.9461, 0.9052, 0.2385], ["Ho", 0.3867, 0.1162, 0.4428], ["O", 0.6548, 0.5434, 0.6874], ["O", 0.998, 0.2068, 0.6058], ["Ho", 0.0103, 0.5745, 0.485], ["Ho", 0.4804, 0.3078, 0.9209], ["O", 0.6078, 0.5121, 0.9547], ["O", 0.42, 0.7067, 0.7592], ["O", 0.1101, 0.7799, 0.0932], ["O", 0.8396, 0.524, 0.87], ["N", 0.2676, 0.2621, 0.367]]}, "run_times": ["r²SCAN and HSE06 on the channel's crystal in our DFT code (8 atoms): 8 s on 16 vCPUs (Intel Xeon).", "melt, quench and vibrations of the glass with PET-MAD, 6 runs (107 atoms): 2,493 to 2,924 s each on 4 vCPUs (AMD EPYC).", "r²SCAN relaxation of the glass in our DFT code, 6 runs (107 atoms): 210 to 555 s each on 16 vCPUs (Intel Xeon).", "levels of the glass in our DFT code, once with HSE06 and twice with dielectric-dependent PBE0, 6 runs (107 atoms): 309 to 579 s each on 16 vCPUs (Intel Xeon).", "melt and quench of the insulator on the channel with PET-MAD, 10 runs (286 atoms): 838 to 1,569 s each on 16 vCPUs (AMD EPYC, Intel Xeon).", "r²SCAN relaxation of the stack in our DFT code, 10 runs (382 atoms): 249 to 784 s each on 16 vCPUs (Intel Xeon)."]}